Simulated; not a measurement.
{"formula": "Cs2HfI5Cl", "space_group": "I4mm", "property": "refractive index and optical absorption", "method": {"name": "r²SCAN+rVV10 by independent particles, moved to HSE06's gap, without excitons, local fields, phonons or spin–orbit coupling", "program": "dft", "known_error": "In our tests on 54 crystals with direct gaps over 1.2 eV, it missed the refractive index measured below the gap by 3% on average, while Abbe numbers were about a quarter too high, and absorption near the edge was often only half the measured."}, "notes": ["If p, d or f levels of I form a band edge, spin–orbit coupling mixes them, which can brighten a weak or forbidden transition, though not one that parity forbids.", "The onsets share the error of HSE06's gap. In our tests on 150 semiconductors to which it gave 1 to 4 eV, HSE06 missed the measured gap by 0.3 eV on average, and was up to about 1 eV too narrow in ionic ones.", "The remaining notes are on the crystal's structure and ground state.", "The gap of a halide in r²SCAN+rVV10 is typically 25 to 35% too narrow, by our tests.", "With spin–orbit coupling a gap in r²SCAN+rVV10 is usually too narrow, so it needn't be nearer the real one than the gap without."], "caution": "Some of these results are doubtful; see the notes after them.", "values": {"refractive_index_at_long_wavelengths": 2.02, "electronic_permittivity": 4.09, "refractive_index_at_589_nm": 2.13, "refractive_index_at_589_nm_by_polarisation": {"across c": 2.15, "along c": 2.08}, "birefringence_at_long_wavelengths": 0.054, "birefringence_at_589_nm": 0.072, "abbe_number": 11, "onset_of_direct_absorption_at_1_per_μm_eV": 3.2, "onset_above_band_gap_eV": 0.22, "onset_of_direct_absorption_at_10_per_μm_eV": 3.47, "direct_absorption_at_589_nm_per_μm": 0, "efficiency_of_an_ideal_solar_cell_0.5_μm_thick_by_direct_absorption_percent": 3.1}, "structure": {"cell": {"a": 8.173, "c": 11.23}, "sites": [["Cs", "4b", 0, 0.5, 0], ["Hf", "2a", 0, 0, 0.2441], ["I", "2a", 0, 0, 0.4981], ["I", "8c", 0.2467, 0.2467, 0.25], ["Cl", "2a", 0, 0, 0.0293]], "relaxed_in": "r²SCAN+rVV10", "starting_structure": "a calculated one from the Alexandria database"}, "ground_state": {"method": "r²SCAN+rVV10", "program": "dft", "energy_above_hull_meV_per_atom": 11, "magnetic_order": "none"}, "notes_on_the_results": {"notes": ["Every transition is moved up by 0.61 eV, which makes the least direct gap 3.00 eV, as in HSE06. That is also its band gap, to within 0.02 eV.", "The transition across r²SCAN+rVV10's least direct gap, at Γ, is weak: its Kane energy 2|p|²/m is 0.16 eV, as a mean over polarisations (0.24 across c and 0.00 along c). That is summed over the 2 transitions within about 0.03 eV of the lowest. The first transition at that point whose mean Kane energy is 1 eV or more lies 0.52 eV higher.", "The polarisations' onsets lie close together: their spread, from where one reaches 1 per μm to where all do, is 0.05 eV.", "Up to 10 eV, the mean ε₂, smoothed by 0.1 eV, has peaks of 4.6 at 3.7 eV, 2.5 at 4.6 eV and 5.9 at 7.5 eV.", "Sunlight (AM1.5G) offers 1.9 mA/cm² above the band gap of 2.98 eV, of which a film 500 nm thick on a mirror, with no reflection at its front, absorbs 1.2. With only the radiative loss of a perfect absorber with that gap, a film's efficiency would be 3.1%.", "Spin–orbit coupling, which is left out, narrows the least direct gap by 0.30 eV, and may move the onsets by as much. The Abbe number would be lower, with the edge so near to blue light."]}, "run_times": {"this_property": ["HSE06 single point with band energies (9 atoms, 3×3×3 k-mesh, bands at 5 k-points): 27 s on 16 vCPUs (Intel Xeon).", "r²SCAN+rVV10 single point with independent-particle optics (9 atoms, 75 k-points, 136 bands, k·p interpolation between the k-points): 1.9 min on 4 vCPUs (Intel Xeon).", "r²SCAN+rVV10 single point with independent-particle optics (9 atoms, 75 k-points, 1 k-point for the optics, 26 empty bands): 72 s on 4 vCPUs (Intel Xeon).", "Together these used 20 vCPU-minutes."]}}